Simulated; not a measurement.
{"formula": "Pd2PtGa", "space_group": "Fmmm", "property": "orbital make-up of the electronic states", "method": {"name": "r²SCAN, with Löwdin's projections of the states", "program": "our DFT code", "known_error": "In our tests on 61 crystals, our DFT code and VASP agreed within 0.05 eV on a centre and 1 point on a share nine times in ten, but another choice of orbitals often changes a share by 10 to 60% of itself, and typically moves a centre by 0.1 eV, or by 0.3 for an early metal's d and 0.7 for a metal's p."}, "notes": ["Our DFT code projects the states on free atoms' orbitals, made orthogonal by Löwdin's method, and our own script averages over energy, so counts and shares are approximate.", "A shell's centre is the mean energy of the middle 80% of its filled states, over all its element's atoms, and its marks are the means around their 10% and 90% points. Its count includes its share of the bonds, so a formally empty shell has one too.", "Energies are from the Fermi level, and states are counted down to −12 eV, or −17 for Ga 4s and Ga 4p. A shell may have gaps between its marks, so its centre is a mean and needn't be a level. Weight in a distant band can pull a mark far out, and the centre too.", "Densities of states are of both spins, and are converged to about 5%, except beside narrow peaks and in dips. Those at the Fermi level are averaged over about 0.1 eV, so beside a steep edge they take in its tail.", "The rest of the states lies in shells that aren't named, such as most elements' outer s, or in no orbital, as between the atoms. Most metals' empty p shells aren't projected on, so their neighbours' counts and shares take in part of that weight.", "These states are calculated without spin–orbit coupling, which would split Pt 5d."], "values": {"filled_shells": {"Pd 4d": {"electrons_per_atom": 9.3, "centre_eV": -2.87, "lower_mark_eV": -5.0, "upper_mark_eV": -1.0}, "Pt 5d": {"electrons_per_atom": 9.0, "centre_eV": -3.15, "lower_mark_eV": -5.3, "upper_mark_eV": -0.9}, "Ga 4s": {"electrons_per_atom": 1.2, "centre_eV": -7.04, "lower_mark_eV": -9.0, "upper_mark_eV": -1.2}, "Ga 4p": {"electrons_per_atom": 2.0, "centre_eV": -4.2, "lower_mark_eV": -6.5, "upper_mark_eV": -1.3}}, "states_at_the_fermi_level_per_eV_per_atom": 0.57, "mean_states_per_eV_per_atom_in_ranges_from_the_fermi_level": {"−1.5 to 0 eV": 1.02, "−0.3 to 0 eV": 0.56, "0 to 0.3 eV": 0.5, "0 to 1.5 eV": 0.31}, "shares_at_the_fermi_level_percent": {"Pd 4d": 39, "Pt 5d": 39, "Ga 4p": 9, "Ga 4s": 5, "the rest": 9}, "states_at_the_fermi_level_per_eV_per_atom_of_its_element": {"Pd 4d": 0.44, "Pt 5d": 0.87, "Ga 4s": 0.11, "Ga 4p": 0.2}}, "structure": {"cell": {"a": 7.436, "b": 7.727, "c": 8.269}, "sites": [["Pd", "8f", 0.25, 0.25, 0.25], ["Pd", "8h", 0, 0.1921, 0], ["Pt", "8g", 0.3105, 0, 0], ["Ga", "8i", 0, 0, 0.2457]], "relaxed_in": "r²SCAN", "starting_structure": "a calculated one from the Alexandria database"}, "ground_state": {"method": "r²SCAN", "program": "our DFT code", "energy_above_hull_meV_per_atom": 8, "magnetic_order": "none"}, "notes_on_the_results": {"notes": ["Within 1.5 eV of the Fermi level the density of states, per eV and atom and averaged over about 0.1 eV, is highest (1.59) at −1.25 eV. Within 1.5 eV of the Fermi level it is lowest (0.17) at +0.75 eV."]}, "run_times": {"this_property": ["Our DFT code, r²SCAN single point with density of states (8 atoms, 9×9×9 k-mesh, 16×16×16 k-mesh for the density of states): 25 s on 16 vCPUs (AMD EPYC)."]}}